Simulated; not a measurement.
{"formula": "CaBiO2At", "space_group": "I4mm", "property": "spin–orbit splittings at the band edges", "method": {"name": "r²SCAN with spin–orbit coupling", "program": "dft", "known_error": "In our tests on 11 semiconductors with no atom heavier than tellurium, r²SCAN's split-off energies were typically 5% under the measured ones (in Carrier and Wei, arXiv:cond-mat/0403409), while its gaps are usually too narrow, and its spin splittings have had only one test against measurement (Sakano et al., arXiv:1205.3005)."}, "notes": ["The bands, and so the gap, were made self-consistent with spin–orbit coupling, with no atom moved.", "Coordinates of k are in the reciprocal axes of the conventional cell.", "The remaining notes are on the crystal's structure and ground state.", "Nearly all the compounds of At from which the hull is built are copies of like elements' compounds, so a missing competing phase is likelier than usual.", "Spin–orbit coupling, left out unless a result names it, is strong in At. In our r²SCAN tests it raised four astatides' formation energies by 0.2 eV per At atom, lowered KAtF₄'s by as much, and narrowed the astatides' gaps by up to 0.9 eV.", "The ground state's two gaps alone don't show whether spin–orbit coupling has inverted the bands.", "The gap in r²SCAN is typically 20 to 30% too narrow, by our tests.", "With spin–orbit coupling a gap in r²SCAN is usually too narrow, unless the bands are inverted, so it needn't be nearer the real one than the gap without."], "caution": "Some of these results are doubtful; see the notes after them.", "values": {"r²SCAN_gap_without_the_coupling_eV": 1.57, "r²SCAN_gap_with_the_coupling_eV": 0.84, "valence_top_at": "zone-boundary point k = (0, 0, 1)", "conduction_bottom_at": "near k = (0.03, 0.03, 1)", "valence_spin_splitting_meV": 0, "valence_spin_splitting_coefficient_α_eV_Å": "under 0.05", "conduction_spin_splitting_meV": 250, "conduction_spin_splitting_coefficient_α_eV_Å": 2.1}, "structure": {"cell": {"a": 4.027, "c": 13.749}, "sites": [["Ca", "2a", 0, 0, 0], ["Bi", "2a", 0, 0, 0.3453], ["O", "4b", 0, 0.5, 0.418], ["At", "2a", 0, 0, 0.6569]], "relaxed_in": "r²SCAN", "starting_structure": "a guess, made by putting other elements into another crystal's structure, with its cell estimated from like compounds, by learned potentials and a fit to DFT's volumes"}, "ground_state": {"method": "r²SCAN", "program": "dft", "energy_above_hull_meV_per_atom": 0, "magnetic_order": "none"}, "notes_on_the_results": {"notes": ["In so narrow a gap the coupling may have inverted the bands, which this calculation doesn't check.", "Without the coupling, neither edge is a threefold level that lies clear of the other bands, so no split-off energy is given.", "Spins at the valence edge: the band's two branches lie within 1 meV of each other. Near the zone-boundary point k = (0, 0, 1) they have no splitting that is linear in k, or one with a coefficient under 0.05 eV Å. The fit gives about 0.009, which is too small to be resolved here.", "Spins at the conduction edge: the band's two branches lie 248 meV apart. The edge lies 0.060 Å⁻¹ from the zone-boundary point k = (0, 0, 1), where time reversal makes them meet, and 62 meV lower than the band there. Near that point they part by 2αk, with a linear coefficient α of 2.13 eV Å across [0 0 1] and next to nothing along it. The spins circle round the point at right angles to k, in Rashba's pattern. Their component along any one axis makes up at most 50% of their squared length, with each direction of k weighted by its splitting squared. Rashba's pattern makes up 100% of the spins' squared length, with the same weights."]}, "run_times": {"this_property": ["r²SCAN+SOC single point with band energies (5 atoms, 100 k-points, with a search for the band edges over many further k-points): 27 s on 16 vCPUs (Intel Xeon)."]}}